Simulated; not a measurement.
{"formula": "Ti5Mn4", "space_group": "P-3m1", "property": "optical response and colour of a metal", "method": {"name": "r²SCAN", "program": "dft", "known_error": "In our tests on 21 metals, its reflectance near 633 nm missed the measured one by 4 percentage points in the median, but by 19 to 28 in copper, TiN and AuAl₂, and in an earlier test by 38 in VN."}, "notes": ["The spectrum is that of independent particles, without local fields or spin–orbit coupling. The free electrons' damping isn't calculated, but taken as 0.1 eV. The transitions between bands are smeared by 0.1 eV, and their lifetimes, which would smooth peaks and dips, are left out.", "A reflectance is a flat surface's at normal incidence, and the colour is that of its mirror reflection in daylight. They and ε are means over polarisations. The film is free-standing and has that mean ε, and the sunlight is AM1.5G. The sphere is far smaller than the wavelength, and a value for a range is a mean over photon energy. The dip is the lowest clear local minimum from 390 to 750 nm, and its place is only rough.", "These are the figures of the magnetic order that is given, and can change much with that order. The plasma energy and colour can be far off if the moments are false.", "The lowest plasmon is taken as the first energy at which ε₁ rises through zero with an ε₂ under 2, or under 5 if that zero is sharp. The strongest peak of energy loss can lie far higher. Over 8 eV ε₁ often grazes zero, so the plasmon can be many eV wide, and another zero could have counted. Its energy hasn't been tested against measurement.", "The remaining notes are on the crystal's structure and ground state.", "r²SCAN can give a metal moments that are too large, or that the real one lacks, and can choose the wrong order.", "r²SCAN's large moments on Mn made several metals' volumes over 5% too large in our tests."], "caution": "The crystal's structure or ground state is in some doubt; see the notes after the results.", "values": {"unscreened_plasma_energy_of_free_electrons_eV": 3.07, "least_unscreened_plasma_energy_over_polarisations_eV": 2.64, "polarisation_of_plasmon_and_onset": "across c", "lowest_plasmon_eV": 9.14, "interband_onset_eV": null, "reflectance_percent": {"450 nm": 47, "550 nm": 45, "633 nm": 47, "650 nm": 47}, "permittivity_at_633_nm": {"ε1": 3.7, "ε2": 16}, "dip_in_reflectance": {"wavelength_nm": 580, "reflectance_percent": 45}, "interband_ε2": {"0.5 eV": 84, "0.75 eV": 57, "1 eV": 39, "1.25 eV": 23, "1.5 eV": 19, "2 eV": 16, "3 eV": 18, "5 eV": 8.6}, "colour_CIELAB": {"L*": 73, "a*": 1, "b*": -2, "C*": 2}, "sunlight_absorbed_by_an_opaque_piece_percent": 45, "daylight_through_a_10_nm_film_percent": 27, "width_of_hyperbolic_range_eV": 0.0, "absorption_of_a_small_sphere_in_water_um2_per_um3": {"400 to 700 nm": 12, "700 to 1350 nm": 6.3}, "mean_interband_ε2_from_800_to_2500_nm": 41}, "structure": {"cell": {"a": 4.372, "c": 8.039}, "sites": [["Ti", "1a", 0, 0, 0], ["Ti", "2d", "1/3", "2/3", 0.1986], ["Ti", "2d", "1/3", "2/3", 0.5639], ["Mn", "2c", 0, 0, 0.3286], ["Mn", "2d", "1/3", "2/3", 0.8825]], "relaxed_in": "r²SCAN", "starting_structure": "a guess, made by putting other elements into another crystal's structure, and relaxing or resizing it with learned potentials"}, "ground_state": {"method": "r²SCAN", "program": "dft", "energy_above_hull_meV_per_atom": 10, "magnetic_order": "ferrimagnetic", "kind_of_order_is_decided_in_this_method": false}, "notes_on_the_results": {"notes": ["The free electrons' plasma energy is 3.07 eV (3.3 across c and 2.6 along c). The plasmon is given for light polarised across c, where the crystal conducts best. That polarisation's ε₁ first rises through zero at 1.44 eV, but with an ε₂ of 19 that is too damped to count as a plasmon. The lowest zero that is sharp, or has little loss, is the plasmon at 9.14 eV.", "Up to 8 eV, the mean ε₂ of the transitions between bands has local peaks of 22 at 3.6 eV and 4.7 at 7.3 eV. For light polarised across c, the ε₂ of the transitions between bands is already over 1 at 0.3 eV, the lowest energy that is looked at, so no onset is given. A clear window, in which it stays under 1 just above the plasmon, is looked for only where the plasmon lies under 5 eV.", "The absorption of a small sphere of it in water has no strong, clear peak between 0.5 and 5 eV, but rises to 54 μm² per μm³ by 5 eV. The sphere's plasmon needs ε₁ near −3.5 and a small ε₂.", "From 1.45 eV to 1.78 eV, ε₁ is negative for one polarisation and positive for another, and that is the widest of several such stretches. But to count as hyperbolic it has to be larger in size than ε₂ in both, and no such range is 0.05 eV wide. Within that stretch it comes nearest at 1.63 eV, where ε is 2.8 + 18i across c and −2.8 + 18i along c.", "The remaining notes are on the crystal's structure and ground state.", "The magnetic order is undecided, since the lowest states are too close to rank with confidence."]}, "run_times": {"this_property": ["r²SCAN single point with independent-particle optics (9 atoms, 726 k-points, 149 bands, k·p interpolation between the k-points, spin-polarised): 68 s on 16 vCPUs (AMD EPYC)."]}}